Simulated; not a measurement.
{"formula": "SnSbAs", "space_group": "P3m1", "property": "Mössbauer parameters", "of": {"nucleus": "121Sb"}, "method": {"name": "r²SCAN+rVV10", "program": "dft", "known_error": "In our tests its isomer shifts missed 16 measured ones by 0.5 mm/s on average, and its quadrupole couplings missed 83 measured ones of various elements, three of them Sb's, by 10% in the median."}, "notes": ["The parameters are for atoms at rest. Velocities are for the γ ray of 37.13 keV. The coupling is eQVzz, for the ground level's tabulated quadrupole moment Q of −543 mb (Stone, IAEA, INDC(NDS)-0833, 2021).", "The isomer shift is against InSb, from the density at the nucleus by a straight line that is fitted to the measured shifts of 16 sites. In our tests that line put InSb itself at +0.47 mm/s, and not at zero. How well it ranks similar crystals hasn't been tested.", "Spin–orbit coupling is left out, which can move the gradients at and beside Sn and Sb. In our tests it moved some heavy elements' by next to nothing, and Bi's in Bi₂Se₃ by over half."], "caution": "Some of these results are doubtful; see the notes after them.", "structure": {"cell": {"a": 4.122, "c": 5.166}, "sites": [["Sn", "1a", 0, 0, 0], ["Sb", "1b", "1/3", "2/3", 0.3614], ["As", "1c", "2/3", "1/3", 0.6919]], "relaxed_in": "r²SCAN+rVV10", "starting_structure": "a calculated one from the Alexandria database"}, "values": {"sites": {"Sb": {"isomer_shift_mm_per_s": -2.51, "quadrupole_coupling_mm_per_s": -0.27, "Vzz_1e21_V_per_m2": 0.62, "asymmetry": 0, "Vzz_axis": "along c"}}}, "ground_state": {"method": "r²SCAN+rVV10", "program": "dft", "energy_above_hull_meV_per_atom": 120, "magnetic_order": "none"}, "notes_on_the_results": {"notes": ["At Sb, a coarser mesh of k-points changes the quadrupole coupling by 0.02 mm/s.", "By Löwdin's projections, Sb's valence shell holds 1.72 s and 3.08 p electrons, of which the p orbital along the axis of Vzz holds 1.02 electrons, and the two across it 1.03 each on average. These counts move charge from anions to cations, so they compare only between sites with like neighbours, and to about 0.03 electron. In our tests an imbalance of under 0.2 electron followed the gradient poorly. In a few test crystals an s electron was worth about −19 mm/s of shift, and a p electron +1."]}, "run_times": {"this_property": ["r²SCAN+rVV10 single point with electric field gradients, 2 runs (3 atoms): 8 s (6,174 k-points) and 26 s (13,122 k-points) on 16 vCPUs (Intel Xeon).", "r²SCAN+rVV10 single point (3 atoms, 3,328 k-points): 38 s on 4 vCPUs (Intel Xeon).", "Together these used 12 vCPU-minutes."]}}